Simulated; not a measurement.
{"formula": "Rh2HfGa", "space_group": "Fm-3m", "property": "optical response and colour of a metal", "method": {"name": "r²SCAN", "program": "dft", "known_error": "In our tests on 21 metals, its reflectance near 633 nm missed the measured one by 4 percentage points in the median, but by 19 to 28 in copper, TiN and AuAl₂, and in an earlier test by 38 in VN."}, "notes": ["The spectrum is that of independent particles, without local fields or spin–orbit coupling. The free electrons' damping isn't calculated, but taken as 0.1 eV. The transitions between bands are smeared by 0.1 eV, and their lifetimes, which would smooth peaks and dips, are left out.", "A reflectance is a flat surface's at normal incidence, and the colour is that of its mirror reflection in daylight. They and ε are means over polarisations. The film is free-standing and has that mean ε, and the sunlight is AM1.5G. The sphere is far smaller than the wavelength, and a value for a range is a mean over photon energy. The dip is the lowest clear local minimum from 390 to 750 nm, and its place is only rough.", "These are the figures of the magnetic order that is given, and can change much with that order. The plasma energy and colour can be far off if the moments are false.", "The lowest plasmon is taken as the first energy at which ε₁ rises through zero with an ε₂ under 2, or under 5 if that zero is sharp. The strongest peak of energy loss can lie far higher. Over 8 eV ε₁ often grazes zero, so the plasmon can be many eV wide, and another zero could have counted. Its energy hasn't been tested against measurement."], "caution": "The crystal's structure or ground state is in some doubt; see the notes after the results.", "values": {"unscreened_plasma_energy_of_free_electrons_eV": 4.53, "lowest_plasmon_eV": 14.74, "interband_onset_eV": null, "reflectance_percent": {"450 nm": 40, "550 nm": 44, "633 nm": 46, "650 nm": 46}, "permittivity_at_633_nm": {"ε1": 9.4, "ε2": 18}, "dip_in_reflectance": {"wavelength_nm": 490, "reflectance_percent": 35}, "interband_ε2": {"0.5 eV": 5.9, "0.75 eV": 6.9, "1 eV": 10, "1.25 eV": 17, "1.5 eV": 17, "2 eV": 18, "3 eV": 15, "5 eV": 14}, "colour_CIELAB": {"L*": 72, "a*": 5, "b*": 4, "C*": 7}, "sunlight_absorbed_by_an_opaque_piece_percent": 53, "daylight_through_a_10_nm_film_percent": 31, "absorption_of_a_small_sphere_in_water_um2_per_um3": {"400 to 700 nm": 10, "700 to 1350 nm": 5.9}, "mean_interband_ε2_from_800_to_2500_nm": 12}, "structure": {"cell": {"a": 6.26}, "sites": [["Rh", "8c", 0.25, 0.25, 0.25], ["Hf", "4a", 0, 0, 0], ["Ga", "4b", 0.5, 0.5, 0.5]], "relaxed_in": "r²SCAN", "starting_structure": "a calculated one from the Materials Project"}, "ground_state": {"method": "r²SCAN", "program": "dft", "energy_above_hull_meV_per_atom": 39, "magnetic_order": "ferromagnetic", "kind_of_order_is_decided_in_this_method": false}, "notes_on_the_results": {"notes": ["The mean ε₁ first rises through zero at 0.89 eV, but with an ε₂ of 11 that is too damped to count as a plasmon. The lowest zero that is sharp, or has little loss, is the plasmon at 14.74 eV.", "Up to 8 eV, the mean ε₂ of the transitions between bands has local peaks of 18 at 1.4 eV, 18 at 2.0 eV, 19 at 3.6 eV and 17 at 4.7 eV. It is already over 1 at 0.3 eV, the lowest energy that is looked at, so no onset is given. A clear window, in which it stays under 1 just above the plasmon, is looked for only where the plasmon lies under 5 eV.", "Between 0.5 and 5 eV, a small sphere of it in water absorbs with its most prominent peak at 2.36 eV, where its cross-section for each volume is 14 μm² per μm³ and ε is 4.8 + 12i. By 5 eV that cross-section has risen further, to 33. The sphere's plasmon needs ε₁ near −3.5 and a small ε₂.", "The remaining notes are on the crystal's structure and ground state.", "The crystal lies 39 meV per atom above another structure of this formula, one from OQMD in space group I4/mmm.", "The magnetic order is undecided, since the lowest states are too close to rank with confidence. DFT often gives a metal weak moments that the real one lacks, so this one's may not be real.", "Spin–orbit coupling takes the ground state's largest spin moment from 0.18 to 0.04 μB."]}, "run_times": {"this_property": ["r²SCAN single point with independent-particle optics (4 atoms, 15×15×15 k-mesh, 73 bands, k·p interpolation between the k-points, spin-polarised): 2.0 min on 4 vCPUs (Intel Xeon)."]}}